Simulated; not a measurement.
{"formula": "Co2AlGe", "space_group": "P4/mmm", "property": "magnetic moments under pressure", "method": {"name": "r²SCAN, from cells of slightly less and more volume with the shape and atoms relaxed, at 0 K", "program": "dft", "known_error": "In our tests of r²SCAN on three strongly magnetic metals, the net moment's fall with pressure was within 12% of the measured one in two of them, but three times too small in YFe₂, and in 29 crystals whose d ln m/d ln V was 1 or more, another meta-GGA found no magnetic order in half, and typically differed by a factor of two in the rest."}, "notes": ["The remaining notes are on the crystal's structure and ground state.", "r²SCAN puts the magnetic metals Cr, Fe and Co too low in energy beside many of their compounds, so one that has been made can seem unstable, most of all where that element is among its competing phases.", "r²SCAN can give a metal moments that are too large, or that the real one lacks, and can choose the wrong order."], "structure": {"cell": {"a": 4.003, "c": 2.879}, "sites": [["Co", "2e", 0, 0.5, 0.5], ["Al", "1a", 0, 0, 0], ["Ge", "1c", 0.5, 0.5, 0]], "relaxed_in": "r²SCAN", "starting_structure": "a calculated one from the Alexandria database"}, "values": {"log_moment_slope_with_log_volume": 1.09, "hydrostatic_bulk_modulus_GPa": 194}, "ground_state": {"method": "r²SCAN", "program": "dft", "energy_above_hull_meV_per_atom": 58, "magnetic_order": "ferromagnetic"}, "notes_on_the_results": {"notes": ["With 2% less and more volume (steps of 0.02 in ln V), and the shape and atoms relaxed, in the same magnetic order, the pressure changes by +4.06 and −3.70 GPa, which is a bulk modulus of 194 GPa. Each 1% of volume changes a by 0.33% and c by 0.35%.", "The integral of the spin density's size, which is 0.47 μB per atom, changes by −2.12% when squeezed and by +2.24% when stretched, so d ln m/d ln V is 1.09. The net moment changes by −0.021 and +0.024 μB per formula unit."]}, "run_times": {"this_property": ["r²SCAN relaxation in a fixed cell, 5 runs (4 atoms, 4,536 k-points, spin-polarised, 1 step): 10 to 12 s each on 16 vCPUs (AMD EPYC), summing to 55 s."]}}